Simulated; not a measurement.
{"title": "A matched pair for the selective deposition of Mo: MoCl₅, with no inhibitor, on Si₃N₄ and on SiO₂", "precursor": "MoCl₅ [molybdenum pentachloride]", "co-reactant": "H₂ [hydrogen]", "series": ["Selective deposition: MoCl₅ [molybdenum pentachloride], with no inhibitor, on two surfaces. The first is each member in turn, and the second is amorphous SiO₂ with 4.1 OH per nm²", "Selective deposition: each precursor, with no inhibitor, on two surfaces. The first is amorphous Si₃N₄ with 4.3 NH₂ and 4.3 NH per nm², and the second is amorphous SiO₂ with 4.1 OH per nm²"], "method": "Plane-wave PAW DFT, on periodic slabs. Learned potentials quenched any glass and proposed the poses and paths, and r²SCAN+rVV10 refined the lowest, so it gives the structures, bond lengths and charges. The other functionals' energies are single points on those structures, with hybrids only where the slab has a gap. A lower pose or path may exist, and only a few sorts of first reaction were searched.", "known_errors": "Such calculations failed our test of whether they predict a measured selectivity. A kinetic rule, which we fixed beforehand, turned their energies into a call of growth on one surface, on the other, or with no selectivity. It was right for 22 of 50 published cases (44%), where always saying “no selectivity” is right for 25. Of the 25 selective cases it got 6 and had 3 backwards, and it called 9 of the other 25 selective. Where all the functionals agreed it was right for 19 of 38. On 24 further cases it got 11, as does that same guess. This tests the slabs, the energies and that rule together, and says nothing of any one energy's accuracy. The simpler comparisons of rates that are given here weren't tested themselves, and neither they nor the methods' agreement should be read as a forecast of whether or where a film grows. Each surface is one small, ideal patch, which is taken to stay as it is. A rate is that of the most reactive site that was found, however scarce, so a face with few such sites can seem as reactive as one with many. Steps, grain boundaries, dirt, later reactions, the precursor's decomposition in the gas and the growth of nuclei are left out, so a ratio of first steps' rates isn't a film's selectivity. This method's transition states missed our check against measurements: r²SCAN+rVV10 put 18 of 19, mostly of small molecules on silicon and metals, lower against the gas than experiments do, and was off by 0.38 eV on average (76% of their mean size, or 3.7 decades in a rate at 250 °C), and rev-vdW-DF2 by 0.30 eV (59%). A second check judged r²SCAN+rVV10's mean errors by pass marks that we fixed beforehand. Its measurements are mostly of small molecules, and its desorptions mostly of weakly bound ones, near 200 K. The 55 free-energy barriers to desorption from metals were 22% off, mostly too high, which passes, but is no better than guessing one value for all (rev-vdW-DF2 was 30% off, mostly too low, and misses). Without Au and Ag r²SCAN+rVV10's error is 32%, which would miss. The 31 on bare oxides and graphite were 18% off, which passes (rev-vdW-DF2 was 29% off, and misses). The 20 prefactors of desorption were 1.5 decades off, mostly too high, which only just passes, but is no better than guessing one value for all. The 16 free-energy barriers to a first reaction on metals were 26% off, mostly too low, which misses (rev-vdW-DF2 was 26% off, mostly too low, and misses). The 14 free-energy barriers to a layer's decomposition on metals were 51% off, mostly too high, which misses, and is no better than guessing one value for all (rev-vdW-DF2 was 50% off, and misses). The worst was four times too high, in a perfect layer that left its fragments no free site, and 3 more layers gave no value. The 10 chances that a precursor reacts at a collision were 4.2 decades off, too high in 8, which misses, and is no better than guessing one value for all (rev-vdW-DF2 was 4.0 decades off, too high in 8, and misses). About half of those references are our estimates from the dose that saturates a face, whereas the calculation is for its best site. The 12 chances that H₂ or CH₄ reacts at a collision with a metal were 1.6 decades off, too high in 12, which passes (rev-vdW-DF2 was 1.0 decades off, too high in 10, and passes). The 43 full layers' densities were 27% off, which misses. On metals the outcome was right for 42 of 43 molecules that react on heating, and 18 of 27 that leave whole, which misses. Another 5 of its slowest cases hadn't ended. No rate was checked for a precursor of Mo, Ru or Hf, on a native oxide, or for any precursor on a layer. The Si₃N₄ slab isn't in its lowest form. The values here count from the slab as it was prepared, unless they say otherwise. The SiO₂ slab isn't in its lowest form. The values here count from the slab as it was prepared, unless they say otherwise.", "definitions": "Energies are electronic ones, in eV, with no zero-point term. A binding energy, a top and a reaction energy count from the surface and the molecule apart, and are negative where they lie lower. A reaction's top is its highest saddle, or what stands in for one, and its products may lie higher still. Its barrier is that top above the whole molecule's bound state, as it's given. No barrier was searched between that state and the gas or a path's start, so the desorption barrier is taken as the binding's size. A reaction's values are those of the site where its path was followed, and its product may lie lower at another. A table of the fastest reaction's rates takes each method's own fastest at each temperature. A star marks what is bound to the surface, and ·H a molecule or ligand that has taken up a hydrogen.", "rates": {"about": "Rates are by transition-state theory, from each named method's energies on r²SCAN+rVV10's structures, with a value for each temperature. The spread is the range of the methods' logarithms. rev-vdW-DF2 and optB88-vdW are close kin, so their agreement shows little. Gases are ideal, with their translation, rigid rotation, symmetry number and spin. Calculated vibrations are r²SCAN+rVV10's harmonic ones, of the whole molecule and of the surface's light atoms that it engages. A small imaginary one counts as real, and any under 50 cm⁻¹ is raised to that. Estimated vibrations come from a rule of ours, which turns a gas's rigid motions into soft vibrations and is fitted to calculated ones, so their prefactors are only typical ones. On 919 calculated states, most of them outside that fit, it misses the free energy's thermal part by 12% on average (about 13-fold in a rate at 280 °C), and by far more with bulky ligands, so it's shifted to match a like calculated state where there is one. Where H₂ meets a precursor's fragment, the estimate for a top or an added product is instead the median of the like calculated ones, which misses those by 7% on average. Every site is taken to cover 0.2 nm², to match the calculated one, to ignore its neighbours and to trap each molecule that strikes it while it's empty. Desorption follows from that by detailed balance. “At once” marks a constant over kT/h, about 10¹³ s⁻¹, where this theory fails and no spread is given. A reaction's rate is how fast an unreacted site is converted for good, if that were its only reaction. A product can fall back until its by-product leaves, or until a further step uses it up, which is assumed to take a second. Only the time that a site spends unreacted is counted, so a rate can exceed that step's. The rate includes the wait for a molecule, so it can't exceed the collisions, and methods that all reach that limit may still differ on the barrier. Tunnelling, other conformers and a weakly bound molecule's free gliding are left out, so the spread isn't the whole error. These are single steps on an ideal face, and not rates of growth.", "celsius": [250, 400, 550], "pressures_Pa": {"co-reactant": 100}}, "surfaces": {"Si₃N₄": {"is": "amorphous Si₃N₄ with 4.3 NH₂ and 4.3 NH per nm²", "note": "This is one patch of 1.2 nm² of one glass, whose sites differ from each other and from other patches'. Its top has tetrahedra that share an edge, which may be unusually reactive.", "slab's_band_edges_from_the_vacuum_eV": {"r²SCAN+rVV10": {"highest_filled": -4.53, "lowest_empty": -0.76}, "HSE06-D3(BJ)": {"highest_filled": -5.15, "lowest_empty": -0.75}}}, "SiO₂": {"is": "amorphous SiO₂ with 4.1 OH per nm²", "note": "This is one patch of 1.5 nm² of one glass, whose sites differ from each other and from other patches'. It has strained small rings, and hollows about 5 Å deep.", "slab's_band_edges_from_the_vacuum_eV": {"r²SCAN+rVV10": {"highest_filled": -8.15, "lowest_empty": -1.93}, "HSE06-D3(BJ)": {"highest_filled": -9.09, "lowest_empty": -1.75}}}}, "precursor_on_the_clean_surfaces": {"Si₃N₄": {"cell": "1.16 nm², 105 atoms before the gas, 1×1 k-points and 510 eV", "doubts": ["Some of these results are doubtful; see the notes after them."], "whole_molecule": {"held_by": "1 bond between its Mo and the face's N and 2 hydrogen bonds between its Cl and the face's H", "shortest_distances_Å": {"its Mo to the face's N": 1.88, "its Cl to the face's H": 2.08}, "its_most_stretched_bond": "Mo–Cl, by 10%", "bader_charge_of_the_bound_molecule_e": -0.68, "binding_energy_eV": {"r²SCAN+rVV10": -2.49, "rev-vdW-DF2": -2.27, "optB88-vdW": -2.47, "HSE06-D3(BJ)": -2.83, "spread": "0.56 eV (22%)"}, "vibrations": "calculated", "desorption": {"log10_prefactor_per_second_at_400_C": 18.3, "log10_rate_constant_per_second": {"r²SCAN+rVV10": [-4.3, 0.8, 3.9], "rev-vdW-DF2": [-2.2, 2.4, 5.2], "optB88-vdW": [-4.1, 0.9, 4.1], "HSE06-D3(BJ)": [-7.5, -1.8, 1.9], "spread": [5.3, 4.2, 3.3]}}}, "fastest_reaction_by_r²SCAN+rVV10_at_400_C": {"equation": "N–H* + MoCl₅ → N–MoCl₄* + HCl", "sort": "exchange of its Cl with the face's N–H", "lengths_at_its_top_Å": {"N–H, parting": 3.25, "Mo–Cl, parting": 3.53, "Mo–N, forming": 1.92}, "vibrations": "calculated", "log10_prefactor_per_second_at_400_C": 12.4, "notes_on_the_results": {"doubts": ["At its path's end the HCl has given its proton to another atom, so its desorption energy includes its forming again."]}}, "other_reactions": [{"equation": "MoCl₅ → MoCl₅*, with new covalent bonds", "r²SCAN+rVV10": {"reaction_energy_eV": -1.59}, "notes_on_the_results": {"doubts": ["At 400 °C its product mostly falls back."]}}], "notes_on_the_results": {"doubts": ["One of the face's protons moved to, or well towards, another atom under the bound molecule. The binding includes that, and no barrier to it was searched for."]}}, "SiO₂": {"cell": "1.45 nm², 101 atoms before the gas, 1×1 k-points and 540 eV", "whole_molecule": {"held_by": "1 bond between its Mo and the face's O and 1 hydrogen bond between its Cl and the face's H", "shortest_distances_Å": {"its Mo to the face's O": 2.28, "its Cl to the face's H": 2.11}, "bader_charge_of_the_bound_molecule_e": -0.04, "binding_energy_eV": {"r²SCAN+rVV10": -1.08, "rev-vdW-DF2": -0.9, "optB88-vdW": -1.18, "HSE06-D3(BJ)": -1.15, "spread": "0.28 eV (26%)"}, "vibrations": "calculated", "desorption": {"log10_prefactor_per_second_at_400_C": 17.6, "log10_rate_constant_per_second": {"r²SCAN+rVV10": [8.3, 10.4, 11.7], "rev-vdW-DF2": [11.7, 12.8], "optB88-vdW": [7.4, 9.7, 11.1], "HSE06-D3(BJ)": [7.6, 9.9, 11.3]}}}, "fastest_reaction_by_r²SCAN+rVV10_at_400_C": {"equation": "O–H* + MoCl₅ → O–MoCl₄* + HCl", "doubts": ["Some of these results are doubtful; see the notes after them."], "sort": "exchange of its Cl with the face's O–H", "lengths_at_its_top_Å": {"O–H, parting": 1.83, "H–Cl, forming": 1.31, "Mo–O, forming": 1.96}, "vibrations": "calculated", "log10_prefactor_per_second_at_400_C": 13.3, "notes_on_the_results": {"doubts": ["Another proposed path, which might be lower, came to nothing in DFT."]}}, "other_reactions": [{"equation": "MoCl₅ → MoCl₄* + Cl*", "no_result": "DFT followed it, but its top, its product or its rate was unsound, so its values are left out. As calculated it wasn't clearly faster than those that are given, though it might be."}]}}, "co_reactant_on_what_the_precursor_leaves_at_250_C": {"Si₃N₄": {"cell": "1.16 nm², 109 atoms before the gas, 1×1 k-points and 510 eV", "whole_molecule": {"held_by": "no bond or hydrogen bond, going by distances", "shortest_distances_Å": {"its H to the face's Si": 3.28}, "bader_charge_of_the_bound_molecule_e": 0.0, "binding_energy_eV": {"r²SCAN+rVV10": -0.08, "rev-vdW-DF2": -0.08, "optB88-vdW": -0.11, "HSE06-D3(BJ)": -0.1, "spread": "0.03 eV"}, "vibrations": "calculated", "desorption": {"log10_prefactor_per_second_at_400_C": 12.3, "log10_rate_constant_per_second": {"r²SCAN+rVV10": [12.7, 12.6, 12.6], "rev-vdW-DF2": [12.7, 12.6, 12.6], "optB88-vdW": [12.4, 12.4, 12.4], "HSE06-D3(BJ)": [12.5, 12.5, 12.4], "spread": [0.3, 0.2, 0.2]}}}, "fastest_reaction_by_r²SCAN+rVV10_at_400_C": {"equation": "MoCl₄* + H₂ → MoHCl₃* + HCl", "sort": "transfer of its hydrogen to the fragment's Cl", "lengths_at_its_top_Å": {"H–H, parting": 1.75, "Mo–Cl, parting": 3.37, "Mo–H, forming": 1.72}, "barrier_eV": {"r²SCAN+rVV10": 0.92, "rev-vdW-DF2": 0.91, "optB88-vdW": 0.97, "HSE06-D3(BJ)": 0.92, "spread": "0.06 eV (7%)"}, "reaction_energy_with_the_by_product_in_the_gas_eV": {"r²SCAN+rVV10": 0.94, "rev-vdW-DF2": 0.95, "optB88-vdW": 1.07, "HSE06-D3(BJ)": 0.8, "spread": "0.27 eV (29%)"}, "the_same_with_the_product_settled_to_a_lower_form_which_the_rates_do_not_use_eV": {"r²SCAN+rVV10": 0.68, "rev-vdW-DF2": 0.7, "optB88-vdW": 0.82, "HSE06-D3(BJ)": 0.48, "spread": "0.34 eV (50%)"}, "desorption_barrier_of_the_by_product_eV": {"r²SCAN+rVV10": 0.44, "rev-vdW-DF2": 0.34}, "vibrations": "calculated", "log10_prefactor_per_second_at_400_C": 9.4, "notes_on_the_results": {"doubts": ["At its path's end the HCl has given its proton to another atom, so its desorption energy includes its forming again."]}}, "log10_rate_of_the_fastest_reaction_per_site_per_second": {"r²SCAN+rVV10": [-6.5, -4.4, -3.0], "rev-vdW-DF2": [-6.4, -4.3, -3.0], "optB88-vdW": [-6.7, -4.5, -3.1], "HSE06-D3(BJ)": [-6.3, -4.3, -2.9], "spread": [0.4, 0.2, 0.2]}}}, "comparison": {"about": "These are calculated steps on ideal slabs, and no forecast of whether or where a film grows, even where the methods agree. A rule that we built on such steps called 22 of 50 published cases of selective deposition rightly (44%), where always saying “no selectivity” gets 25. What follows comes from the same states as the rates above. The precursor's uptake is how often an empty site gains it for at least a second. Where the bound molecule stays that long, every collision is assumed to count, less any that a calculated saddle before that state turns back. Otherwise it's the collisions times the chance of its likeliest reaction that leaves its central atom there. It has a range where a product can fall back or carry that atom off, or where the whole molecule, if it ignored its neighbours, would fill most sites but leaves within a second, as the further step that uses that state up takes a second or no time. Where r²SCAN+rVV10 has a by-product leave within that second, its calculated exit is the further step, and gives no range.", "log10_of_the_precursor's_uptake_on_Si₃N₄_over_that_on_SiO₂": {"r²SCAN+rVV10": [1.7, 1.7], "rev-vdW-DF2": ["1.5 to 2.5"], "optB88-vdW": [0.0, 0.4, 0.5], "HSE06-D3(BJ)": [0.3, 1.1]}, "at_400_C": "By r²SCAN+rVV10, on Si₃N₄ the precursor is taken up by reacting (N–H* + MoCl₅ → N–MoCl₄* + HCl), at about 10^4 s⁻¹. On Si₃N₄ that uptake is an empty site's, but most sites hold the whole molecule, and so react at about 10^2 s⁻¹. On SiO₂ the precursor is taken up by reacting (O–H* + MoCl₅ → O–MoCl₄* + HCl), at about 10^2 s⁻¹. On SiO₂ that reaction may have an easier way than the one that is given, so the rate may be too low. Its calculated uptake is at least tenfold faster on Si₃N₄ by r²SCAN+rVV10, rev-vdW-DF2 and HSE06-D3(BJ), but within tenfold on the two by optB88-vdW. It's over 1 s⁻¹ on both by all 4 methods."}, "run_times": {"about": "Measured hours of all the calculations that this pair draws on, most of which other records share. A card is a GPU.", "programs": ["dft", "dft", "PET-MAD-S 1.6.0", "simple-dftd3 1.7"], "r²SCAN+rVV10": {"core_hours": 406.1}, "rev-vdW-DF2": {"core_hours": 11.29}, "optB88-vdW": {"core_hours": 9.7}, "HSE06-D3(BJ)": {"core_hours": 7.84, "card_hours": 0.14}, "ωB97M-V": {"core_hours": 5.74}, "searches, and other runs": {"core_hours": 89.01, "card_hours": 0.12}}}